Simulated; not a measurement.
{"formula": "Ba5In2Sb", "space_group": "I4/mcm", "property": "orbital make-up of the electronic states", "method": {"name": "r²SCAN, with Löwdin's projections of the states", "program": "our DFT code", "known_error": "In our tests on 61 crystals, our DFT code and VASP agreed within 0.05 eV on a centre and 1 point on a share nine times in ten, but another choice of orbitals often changes a share by 10 to 60% of itself, and typically moves a centre by 0.1 eV, or by 0.3 for an early metal's d and 0.7 for a metal's p."}, "notes": ["Our DFT code projects the states on free atoms' orbitals, made orthogonal by Löwdin's method, and our own script averages over energy, so counts and shares are approximate.", "A shell's centre is the mean energy of the middle 80% of its filled states, over all its element's atoms, and its marks are the means around their 10% and 90% points. Its count includes its share of the bonds, so a formally empty shell has one too.", "Energies are from the Fermi level, and states are counted down to −17 eV. A shell may have gaps between its marks, so its centre is a mean and needn't be a level. Weight in a distant band can pull a mark far out, and the centre too.", "Densities of states are of both spins, and are converged to about 5%, except beside narrow peaks and in dips. Those at the Fermi level are averaged over about 0.1 eV, so beside a steep edge they take in its tail.", "The rest of the states lies in shells that aren't named, such as most elements' outer s, or in no orbital, as between the atoms. Most metals' empty p shells aren't projected on, so their neighbours' counts and shares take in part of that weight.", "The empty d shell of Ba is projected on for the shares, and not for the counts.", "The d shell of Ba is wide enough to take in part of the neighbours' states, so its weight at the Fermi level can be too high.", "These states are calculated without spin–orbit coupling, which would split Ba 5p, In 5p and Sb 5p."], "caution": "The crystal's structure or ground state is in some doubt; see the notes after the results.", "structure": {"cell": {"a": 9.25, "c": 16.324}, "sites": [["Ba", "4c", 0, 0, 0], ["Ba", "16l", 0.1775, 0.6775, 0.1467], ["In", "8h", 0.3889, 0.8889, 0], ["Sb", "4a", 0, 0, 0.25]], "relaxed_in": "r²SCAN", "starting_structure": "a calculated one from the Alexandria database"}, "values": {"filled_shells": {"Ba 5p": {"electrons_per_atom": 6.0, "centre_eV": -14.45, "lower_mark_eV": -14.8, "upper_mark_eV": -14.1}, "In 5s": {"electrons_per_atom": 1.5, "centre_eV": -5.03, "lower_mark_eV": -6.1, "upper_mark_eV": -3.3}, "In 5p": {"electrons_per_atom": 3.2, "centre_eV": -0.98, "lower_mark_eV": null, "upper_mark_eV": -0.3}, "Sb 5s": {"electrons_per_atom": 1.8, "centre_eV": -8.69, "lower_mark_eV": -8.8, "upper_mark_eV": -8.6}, "Sb 5p": {"electrons_per_atom": 4.9, "centre_eV": -1.95, "lower_mark_eV": -2.4, "upper_mark_eV": -1.1}}, "states_at_the_fermi_level_per_eV_per_atom": 0.54, "mean_states_per_eV_per_atom_in_ranges_from_the_fermi_level": {"−1.5 to 0 eV": 0.74, "−0.3 to 0 eV": 0.52, "0 to 0.3 eV": 0.72, "0 to 1.5 eV": 1.05}, "shares_at_the_fermi_level_percent": {"Ba 5d": 56, "In 5p": 31, "Sb 5p": 1, "In 5s": 1, "the rest": 10}, "states_at_the_fermi_level_per_eV_per_atom_of_its_element": {"Ba 5d": 0.48, "In 5s": 0.022, "In 5p": 0.65, "Sb 5s": 0.004, "Sb 5p": 0.06}}, "ground_state": {"method": "r²SCAN", "program": "our DFT code", "energy_above_hull_meV_per_atom": 16, "magnetic_order": "ferromagnetic", "kind_of_order_is_decided_in_this_method": false}, "notes_on_the_results": {"notes": ["Part of In 5p lies far down, among the s bands, which pull its lower mark down to −4.9 eV, so that isn't given as a value.", "Within 1.5 eV of the Fermi level the density of states, per eV and atom and averaged over about 0.1 eV, is highest (1.70) at +1.15 eV. Within 1.5 eV of the Fermi level it is lowest (0.23) at the lower end of that range.", "The remaining notes are on the crystal's structure and ground state.", "The magnetic order is undecided, since the lowest states are too close to rank with confidence. DFT often gives a metal weak moments that the real one lacks, so this one's may not be real."]}, "run_times": {"this_property": ["Our DFT code, r²SCAN single point with density of states, 2 runs (16 atoms, 5×5×5 k-mesh, 8×8×8 k-mesh for the density of states, spin-polarised): 2.3 to 2.5 min each on 16 vCPUs (AMD EPYC).", "Of these, the runs added for the analysis of the shells (methods run: r²SCAN) used 41 vCPU-minutes.", "Of these, the runs added for the analysis of the Fermi level (methods run: r²SCAN) used 37 vCPU-minutes.", "A calculation may also rest on runs that weren't added for it."]}}